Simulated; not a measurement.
{"formula": "SrFeGe2", "space_group": "P2_1/m", "property": "electric field gradients and quadrupole couplings", "method": {"name": "r²SCAN", "program": "dft", "known_error": "In our tests on 74 crystals, none a known magnet or with a U, 83 quadrupole couplings lay typically 10% from the measured ones, but small ones can be far off, and in four salts with nearly degenerate d orbitals Fe's Mössbauer splittings were mostly 1.6 to 3 times too large."}, "notes": ["The gradients are for atoms at rest. Vzz is the tensor's principal value of largest size. A coupling is the size of eQVzz/h, for the isotope's tabulated quadrupole moment Q (Stone, IAEA, INDC(NDS)-0833, 2021). A site's number counts its element's sites in the structure's order.", "The gradients are those of the magnetic state, whose order, uneven filling of the orbitals or slight distortion can give a site a gradient or an asymmetry that the structure's symmetry forbids. Where it makes a site's atoms differ, the largest is given. An NQR line leaves out the hyperfine field of that order, which would split it.", "The remaining notes are on the crystal's structure and ground state.", "r²SCAN puts the magnetic metals Cr, Fe and Co too low in energy beside many of their compounds, so one that has been made can seem unstable, most of all where that element is among its competing phases.", "r²SCAN can give a metal moments that are too large, or that the real one lacks, and can choose the wrong order."], "caution": "Some of these results are doubtful; see the notes after them.", "structure": {"cell": {"a": 4.716, "b": 4.078, "c": 8.87, "beta": 101.24}, "sites": [["Sr", "2e", 0.0766, 0.25, 0.1984], ["Fe", "2e", 0.3843, 0.25, 0.6233], ["Ge", "2e", 0.4715, 0.25, 0.9112], ["Ge", "2e", 0.8233, 0.25, 0.5152]], "relaxed_in": "r²SCAN", "starting_structure": "a calculated one from the Alexandria database"}, "values": {"sites": {"Sr": {"Vzz_1e21_V_per_m2": 1.41, "asymmetry": 0.83, "isotope": "87Sr", "quadrupole_coupling_size_MHz": 10.4, "highest_NQR_line_MHz": 1.63}, "Fe": {"Vzz_1e21_V_per_m2": -5.45, "asymmetry": 0.1}, "Ge1": {"Vzz_1e21_V_per_m2": 8.02, "asymmetry": 0.24, "Vzz_axis": "along b", "isotope": "73Ge", "quadrupole_coupling_size_MHz": 38.0, "highest_NQR_line_MHz": 6.3}, "Ge2": {"Vzz_1e21_V_per_m2": -6.78, "asymmetry": 0.41, "Vzz_axis": "at 68° to its shortest bond (to Fe)", "isotope": "73Ge", "quadrupole_coupling_size_MHz": 32.1, "highest_NQR_line_MHz": 5.28}}}, "ground_state": {"method": "r²SCAN", "program": "dft", "energy_above_hull_meV_per_atom": 116, "magnetic_order": "antiferromagnetic"}, "notes_on_the_results": {"notes": ["By Löwdin's projections, Ge1's p orbital along the axis of Vzz holds 0.85 electrons, and the two across it 1.06 each on average; Ge2's p orbital along the axis of Vzz holds 1.16 electrons, and the two across it 0.97 each on average. These counts move charge from anions to cations, so they compare only between sites with like neighbours, and to about 0.03 electron. In our tests such counts followed large changes of a gradient, but not always those of about 10%.", "At Sr and Fe, a coarser mesh of k-points may change the gradient by up to a quarter, or by 0.04 × 10²¹ V/m² where it is small.", "Where the asymmetry is near 1, Vzz's sign and axis say little."]}, "run_times": {"this_property": ["r²SCAN single point with electric field gradients, 2 runs (16 atoms, spin-polarised): 52 s (252 k-points) and 98 s (560 k-points) on 16 vCPUs (Intel Xeon).", "r²SCAN single point (16 atoms, 252 k-points, spin-polarised): 61 s on 16 vCPUs (Intel Xeon).", "Together these used 56 vCPU-minutes."]}}